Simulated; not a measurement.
{"formula": "CaPd2Sb2", "space_group": "P4/nmm", "property": "plasma frequency and Fermi velocity", "method": {"name": "r²SCAN", "program": "The DFT code and BoltzTraP2 26.3.1", "known_error": "In our tests on 28 metals, its plasma frequencies missed the measured ones by 13% in the median and were mostly too high, most of all in the magnets Fe and FeSn, at 1.7 and 2.6 times the measured."}, "notes": ["BoltzTraP2 interpolated the bands from 594 irreducible k-points. The sums over the Fermi surface are at 300 K, without spin–orbit coupling. The plasma frequency is Drude's, unscreened. All electrons are taken to have one mean free path λ, which isn't calculated. Correlations that make electrons heavier are left out."], "caution": "The crystal's structure or ground state is in some doubt; see the notes after the results.", "values": {"plasma_frequency_eV": 4.18, "rms_fermi_velocity_1e5_m_per_s": 6.28, "resistivity_times_mean_free_path_1e-16_ohm_m2": 18.6, "lowest_plasma_frequency_eV": 3.73, "highest_plasma_frequency_eV": 4.39, "resistivity_times_mean_free_path_along_best_axis_1e-16_ohm_m2": 16.7, "resistivity_times_mean_free_path_along_worst_axis_1e-16_ohm_m2": 24.3}, "structure": {"origin_choice": 2, "cell": {"a": 4.559, "c": 10.885}, "sites": [["Ca", "2c", 0.25, 0.25, 0.2335], ["Pd", "2a", 0.75, 0.25, 0], ["Pd", "2c", 0.25, 0.25, 0.6325], ["Sb", "2b", 0.75, 0.25, 0.5], ["Sb", "2c", 0.25, 0.25, 0.8705]], "relaxed_in": "r²SCAN", "starting_structure": "a calculated one from the Alexandria database"}, "ground_state": {"method": "r²SCAN", "program": "dft", "energy_above_hull_meV_per_atom": 29, "magnetic_order": "none"}, "notes_on_the_results": {"notes": ["The plasma frequency is 4.39 eV in the ab plane and 3.73 along c, with a root mean square of 4.18. On their own k-mesh, these sums have 0.38 states per eV and atom at the Fermi level.", "The resistivity times λ is 16.7 × 10⁻¹⁶ Ω m² in the ab plane and 24.3 along c, with a harmonic mean of 18.6.", "The remaining notes are on the crystal's structure and ground state.", "Learned potentials relaxed some other structures of this formula and put them higher, and DFT didn't calculate them, so one may still be lower."]}, "run_times": {"this_property": ["r²SCAN single point with band energies (10 atoms, 196 k-points, bands at 40 k-points): 20 s on 4 vCPUs (AMD EPYC).", "r²SCAN single point with band energies, 6 runs (10 atoms, 196 k-points): from 10 s (bands at 228 k-points) to 23 s (bands at 594 k-points) on 16 vCPUs (AMD EPYC), summing to 1.7 min.", "BoltzTraP2, band interpolation and Boltzmann transport, 4 runs (10 atoms, 5 bands): from 6 s (40 irreducible k-points) to 9 s (594 irreducible k-points) on 4 vCPUs (AMD EPYC), summing to 28 s.", "Together these used 30 vCPU-minutes."]}}